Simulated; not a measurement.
{"formula": "Ba6SrMg", "space_group": "I4/mmm", "property": "orbital make-up of the electronic states", "method": {"name": "r²SCAN, with Löwdin's projections of the states", "program": "our DFT code", "known_error": "In our tests on 61 crystals, our DFT code and VASP agreed within 0.05 eV on a centre and 1 point on a share nine times in ten, but another choice of orbitals often changes a share by 10 to 60% of itself, and typically moves a centre by 0.1 eV, or by 0.3 for an early metal's d and 0.7 for a metal's p."}, "notes": ["Our DFT code projects the states on free atoms' orbitals, made orthogonal by Löwdin's method, and our own script averages over energy, so counts and shares are approximate."], "caution": "Some of these results are doubtful; see the notes after them.", "values": {"filled_shells": null, "shares_at_the_fermi_level_percent": null}, "structure": {"cell": {"a": 6.726, "c": 20.812}, "sites": [["Ba", "4e", 0, 0, 0.2485], ["Ba", "8g", 0, 0.5, 0.1071], ["Sr", "2a", 0, 0, 0], ["Mg", "2b", 0, 0, 0.5]], "relaxed_in": "r²SCAN", "starting_structure": "a calculated one from the Alexandria database"}, "ground_state": {"method": "r²SCAN", "program": "our DFT code", "energy_above_hull_meV_per_atom": 61, "magnetic_order": "ferrimagnetic"}, "notes_on_the_results": {"notes": ["A run for this analysis departs from the ground state's: a moment differs by 0.20 μB. So one of the two isn't converged, or they are in different states. For that reason its figures, which follow, don't count as the crystal's values. Filled states per atom, of the shells that this analysis covers, with their centre, and in brackets their mean energies around the 10% and the 90% mark: Ba 5p, 6.0 electrons at −14.70 eV (−14.93 to −14.55). Energies are from the Fermi level, and states are counted down to −17 eV. A shell may have gaps between its marks, and a little weight in a distant band can pull either one far out.", "A run for this analysis departs from the ground state's: a moment differs by 0.20 μB. So one of the two isn't converged, or they are in different states. For that reason its figures, which follow, don't count as the crystal's values. States at the Fermi level, per eV and per atom of each element: Ba 5d 0.827 and Sr 4d 0.455. So the states there are 79% Ba 5d, 7% Sr 4d and 13% in other orbitals. The d shells of Ba and Sr are wide enough to take in part of their neighbours' states, so their shares can be too high. All the states, of both spins, per eV and atom: 0.781 at the Fermi level. Below it they average 1.460 over 0.3 eV and 0.994 over 1.5 eV, and above it 1.558 and 1.814. Averaged over about 0.1 eV, the curve that gives those means has 1.216 at its own Fermi level, so the figures at the Fermi level depend much on how the states are smeared and sampled. Within 1.5 eV of the Fermi level, and averaged over about 0.1 eV, that density is highest (2.27) at +0.85 eV. It is lowest (0.43) at the lower end of that range.", "The remaining notes are on the crystal's structure and ground state.", "DFT often gives a metal weak moments that the real one lacks, so this one's may not be real."]}, "run_times": {"this_property": ["Our DFT code, r²SCAN single point with density of states, 8 runs (16 atoms, 448-point k-mesh for the density of states, spin-polarised): from 5.8 min (4×4×4 k-mesh) to 46 min (294 k-points) on 16 vCPUs (AMD EPYC), summing to 3.1 h.", "Of these, the runs added for the analysis of the shells (methods run: r²SCAN) used 24 vCPU-hours.", "Of these, the runs added for the analysis of the Fermi level (methods run: r²SCAN) used 26 vCPU-hours.", "A calculation may also rest on runs that weren't added for it."]}}